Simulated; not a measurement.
{"material": "amorphous Ge₄₀Te₆₀", "family": "selector and phase-change alloys", "design": {"base": "Ge", "second": "Te", "second_percent": 60, "third": null, "third_percent": 0, "fourth": null, "fourth_percent": 0}, "nominal_atomic_percent": {"Ge": 40.0, "Te": 60.0}, "method": "A learned potential (a NEP) cooled 6 melts of about 100 atoms (starting temperature 1200 K) at 0.7 to 2.1 K/ps, under 0.3 GPa, and another, PET-MAD, annealed them. r²SCAN+rVV10 then relaxed each glass's atoms and volume at 0 K. The melts were cooled under a load, which was chosen to bring six trial glasses near their measured densities. So fast a quench leaves more disorder than a real glass has, and the composition may really crystallise or unmix. VASP then calculated the cells in r²SCAN+rVV10 at one k-point, without spin. A learned potential proposes how the ions follow a strain or a field, and directions in which it slides are pinned. That can leave one cell's modulus a fifth too high. The moduli are Voigt's averages, an upper bound. Neighbours are counted within 0.4 Å of the sum of their covalent radii but not across four-membered rings, and their means are over the atoms. The mean bond length averages each kind of bond's median. The formation energy is from the elements' crystals and molecules, with no correction. The electrons' responses are plain r²SCAN's. The spectrum is of independent electrons on a finer mesh, with the empty bands raised by HSE06's shift. Tauc's line is fitted where α is 100,000 to 400,000 per cm. The index is at 1550 nm, from that spectrum alone. The index leaves out the defects' absorption, below the Tauc gap or under 0.25 eV in r²SCAN. A nearly gapless cell's index can be a fifth from the others'.", "check_against_measurements": {"summary": "Against measurements on chalcogenide films and glasses, this method's mean error, and its root-mean-square error in a change, were: density 3% low and 4% (32 cases, and 1 with no value); Young's modulus 14% low and 20% (32 cases); index 7% high and 11% (18 cases); dielectric constant κ 4% high and 24% (8 cases, and 2 with no value); Tauc gap 22% low and 29% (27 cases). Over amorphous materials of all sorts, they were 1% high and 2% for 50 bond lengths, and 1% high and 13% for 53 coordination numbers. Between like materials the Tauc gap did no better than predicting no change. There were too few cases to judge dielectric constant κ. No formation energy or thermal conductivity was compared.", "properties": {"density": {"bar": "met", "least_change_taken_as_resolved": "10%"}, "Young's modulus": {"bar": "missed, with an error in a change of 20%, against a bar of 13% and 44% for predicting no change", "least_change_taken_as_resolved": "22%"}, "refractive index": {"bar": "missed, with an error in a change of 11%, against a bar of 3.5% and 22% for predicting no change", "least_change_taken_as_resolved": "13%"}, "mean bond length": {"bar": "missed, with an error in a change of 2.7% among films, against a bar of 2% and 22% for predicting no change", "least_change_taken_as_resolved": "4%"}, "mean coordination number": {"bar": "missed, with an error in a change of 13% (15% among films), against a bar of 10% and 69% for predicting no change", "least_change_taken_as_resolved": "17%"}}, "failed": {"Tauc gap, between like materials": "an error in a change of 29%, against a bar of 9% and 24% for predicting no change"}}, "density_g_per_cm3": {"mean": 5.505, "standard_error": 0.034, "cells": 6}, "youngs_modulus_gpa": {"mean": 25.065, "standard_error": 0.792, "cells": 6}, "refractive_index": {"mean": 4.795, "standard_error": 0.048, "cells": 4}, "mean_coordination": {"mean": 2.837, "standard_error": 0.018, "cells": 6}, "mean_bond_length_angstrom": {"mean": 2.71, "standard_error": 0.011, "cells": 6}, "formation_energy_ev_per_atom": {"mean": 0.059, "standard_error": 0.003, "cells": 6}, "neighbours": {"Ge": {"Ge": {"number": 0.325, "median_distance_angstrom": 2.546}, "Te": {"number": 3.188, "median_distance_angstrom": 2.709}}, "Te": {"Ge": {"number": 2.125, "median_distance_angstrom": 2.709}, "Te": {"number": 0.261, "median_distance_angstrom": 2.857}}}, "notes_on_the_results": {"remarks": ["5 of the 6 melts showed Bragg peaks at first, and ended amorphous only when cooled again, faster.", "Cell 1 gave no response to a field. Its gap in r²SCAN is under 0.25 eV, which is too narrow for a finite field.", "Cell 3 gave no response to a field. Its gap in r²SCAN is under 0.25 eV, which is too narrow for a finite field.", "Cell 4 gave no response to a field. Its gap in r²SCAN is under 0.25 eV, which is too narrow for a finite field.", "HSE06's highest filled and lowest empty levels at Γ, which may be a defect's, lie 0.27, 0.57, 0.43, 0.32 eV apart in the cells. It puts the six levels on each side of the gap 0.24 eV further apart, on average, than r²SCAN does.", "No Tauc gap is given, since the fitted line ends below the cells' lowest transitions.", "The cells' own indices are 4.896, 4.690, 4.767, 4.846, and those cells' mean density is 5.548 g/cm³.", "These cells' mean spectrum absorbs at the index's wavelength (α is about 100,000 cm⁻¹), so that figure is the real part."]}, "run_times": ["melt and quench on a learned NEP in LAMMPS, and an anneal on PET-MAD-S 1.6, 6 runs (100 atoms): 1,169 to 1,546 s each on 4 vCPUs (AMD EPYC).", "r²SCAN+rVV10 relaxation in VASP, 6 runs (100 atoms): 440 to 2,478 s each on 16 vCPUs (AMD EPYC, Intel Xeon).", "r²SCAN response to a field in VASP, with no result, 3 runs: 59 to 77 s each on 16 vCPUs (Intel Xeon).", "r²SCAN+rVV10 elastic constants in VASP, 6 runs (100 atoms): 859 to 1,202 s each on 16 vCPUs (Intel Xeon).", "HSE06 levels in VASP, 4 runs (100 atoms): 180 to 220 s each on 16 vCPUs (AMD EPYC, Intel Xeon).", "r²SCAN optical spectrum in VASP, 4 runs (100 atoms): 360 to 454 s each on 16 vCPUs (Intel Xeon).", "r²SCAN response to a field in VASP (100 atoms): 2,493 s on 16 vCPUs (Intel Xeon).", "r²SCAN+rVV10 force constants in VASP (100 atoms): 424 s on 16 vCPUs (Intel Xeon)."]}